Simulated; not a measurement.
{"material": "amorphous Er₀.₆Al₀.₄O₁.₀₉N₀.₂₇ on GaN", "family": "amorphous insulators on GaN and silicon carbide", "design": {"channel": "GaN", "host": "Er", "guest": "Al", "share": 0.4, "nitrogen": 0.2}, "what": "one periodic stack of amorphous Er₀.₆Al₀.₄O₁.₀₉N₀.₂₇ and GaN(0001), with two interfaces", "formula": "Al20Er30Ga120H18N136O60", "method": "Quenched from the melt with the learned potential PET-MAD, and partly relaxed in r²SCAN (our DFT code) with the channel's inner planes held. The barriers use this stack's line-up, HSE06 edges for the channel, and dielectric-dependent PBE0 edges for the vibrating glass. The channel is two mirrored halves, whose backs are capped with hydrogen and face each other across a gap.", "check_against_measurements": {"summary": "Barriers for holes were compared with 18 photoemission values from three groups, mostly of simple oxides on GaN. A change of insulator within one group's values was 0.63 eV off, against 1.03 eV for predicting no change, but among the metal oxides alone it was hardly better than predicting no change. Barriers for electrons failed the same check (1.6 eV off, no better than no change), and oxynitrides, the interface's own dipole and the other properties are unchecked.", "properties": {"barrier for holes": {"bar": "missed, with an error in a change of 0.63 eV, where 0.5 was allowed and predicting no change gives 1.03", "least_change_taken_as_resolved": "0.65 eV"}}, "failed": {"barrier for electrons": "an error in a change of 1.63 eV, against a bar of 0.50 and 1.60 for predicting no change"}}, "known_limit": "Against 12 measured cases on GaN and SiC, ten of this method's conduction edges were within about 0.8 eV, as often high as low. MgO's was about 3 eV too low, and that of an oxide of Al and Ti 1.5 eV too high. So a change in the barrier for electrons between insulators was no better than predicting none. Where our DFT code holds a lanthanide's 4f shell in the core, it uses pslibrary's PAW files with an added f projector. That projector was set by agreement with VASP, so a repeat in VASP isn't wholly independent.", "caveats": ["The learned potential treated Er as Y. DFT has Er with its 4f shell in the core, so the edges leave out any 4f levels.", "By our own rule, a cell is partly crystallised if its cations' strongest Bragg peak is over half a perfect crystal's. Glassy ones have 0.15 to 0.4 of it, and some lie between.", "The hybrid's gaps of these glasses can miss those of real films by about 2 eV either way. Silica's is 9.9 eV against a measured 8.9 (Afanas'ev and Stesmans, 2000), and MgO's barriers on GaN are 2.3 eV for holes and 0.1 for electrons, against a measured 1.2 and 2.8 (Supardan and colleagues, 2019)."], "quench_ps": 13.8, "partly_crystallised": false, "strongest_bragg_peak_of_the_cations": 0.244, "barriers_ev": {"electrons": 1.686, "holes": -0.232}, "r2scan_gap_at_one_k_point_ev": 1.455, "largest_force_left_ev_angstrom": 0.511, "structure_from_learned_potential": {"lattice_angstrom": [[9.567, 5.524, 0.0], [-9.567, 5.524, 0.0], [0.0, 0.0, 47.639]], "sites_fractional": [["Ga", 0.0064, 0.506, 0.5867], ["Ga", 0.1699, 0.836, 0.5909], ["Ga", 0.9997, 0.0046, 0.5889], ["Ga", 0.1694, 0.3389, 0.5891], ["Ga", 0.3368, 0.6707, 0.5907], ["Ga", 0.3283, 0.1652, 0.5872], ["Ga", 0.4916, 0.4913, 0.5912], ["Ga", 0.667, 0.8351, 0.5868], ["Ga", 0.5004, 0.0037, 0.5883], ["Ga", 0.666, 0.3331, 0.5888], ["Ga", 0.8357, 0.6662, 0.5883], ["Ga", 0.8397, 0.1795, 0.5877], ["N", 0.1729, 0.6739, 0.5755], ["N", 0.3327, 0.0004, 0.5755], ["N", 0.1639, 0.169, 0.5746], ["N", 0.3376, 0.506, 0.5758], ["N", 0.4995, 0.8351, 0.5756], ["N", 0.4991, 0.3327, 0.5758], ["N", 0.6635, 0.6621, 0.577], ["N", 0.8343, 0.0055, 0.5757], ["N", 0.6669, 0.169, 0.5748], ["N", 0.8345, 0.4998, 0.5756], ["N", 0.002, 0.8366, 0.5766], ["N", 0.0054, 0.3399, 0.574], ["Ga", 0.1684, 0.6684, 0.5346], ["Ga", 0.3328, 0.9996, 0.5345], ["Ga", 0.166, 0.1672, 0.5341], ["Ga", 0.3342, 0.5011, 0.5349], ["Ga", 0.4988, 0.833, 0.5345], ["Ga", 0.5, 0.3338, 0.5346], ["Ga", 0.6655, 0.6649, 0.535], ["Ga", 0.8341, 0.0012, 0.5343], ["Ga", 0.6665, 0.1668, 0.5341], ["Ga", 0.8333, 0.4996, 0.5343], ["Ga", 0.0011, 0.8342, 0.5349], ["Ga", 0.0011, 0.334, 0.5337], ["N", 0.0, 0.5, 0.521], ["N", 0.1667, 0.8333, 0.521], ["N", 0.0, 0.0, 0.521], ["N", 0.1667, 0.3333, 0.521], ["N", 0.3333, 0.6667, 0.521], ["N", 0.3333, 0.1667, 0.521], ["N", 0.5, 0.5, 0.521], ["N", 0.6667, 0.8333, 0.521], ["N", 0.5, 0.0, 0.521], ["N", 0.6667, 0.3333, 0.521], ["N", 0.8333, 0.6667, 0.521], ["N", 0.8333, 0.1667, 0.521], ["Ga", 0.0, 0.5, 0.4799], ["Ga", 0.1667, 0.8333, 0.4799], ["Ga", 0.0, 0.0, 0.4799], ["Ga", 0.1667, 0.3333, 0.4799], ["Ga", 0.3333, 0.6667, 0.4799], ["Ga", 0.3333, 0.1667, 0.4799], ["Ga", 0.5, 0.5, 0.4799], ["Ga", 0.6667, 0.8333, 0.4799], ["Ga", 0.5, 0.0, 0.4799], ["Ga", 0.6667, 0.3333, 0.4799], ["Ga", 0.8333, 0.6667, 0.4799], ["Ga", 0.8333, 0.1667, 0.4799], ["N", 0.1667, 0.6667, 0.4665], ["N", 0.3333, 1.0, 0.4665], ["N", 0.1667, 0.1667, 0.4665], ["N", 0.3333, 0.5, 0.4665], ["N", 0.5, 0.8333, 0.4665], ["N", 0.5, 0.3333, 0.4665], ["N", 0.6667, 0.6667, 0.4665], ["N", 0.8333, 1.0, 0.4665], ["N", 0.6667, 0.1667, 0.4665], ["N", 0.8333, 0.5, 0.4665], ["N", 0.0, 0.8333, 0.4665], ["N", 1.0, 0.3333, 0.4665], ["Ga", 0.1667, 0.6667, 0.4254], ["Ga", 0.3333, 1.0, 0.4254], ["Ga", 0.1667, 0.1667, 0.4254], ["Ga", 0.3333, 0.5, 0.4254], ["Ga", 0.5, 0.8333, 0.4254], ["Ga", 0.5, 0.3333, 0.4254], ["Ga", 0.6667, 0.6667, 0.4254], ["Ga", 0.8333, 1.0, 0.4254], ["Ga", 0.6667, 0.1667, 0.4254], ["Ga", 0.8333, 0.5, 0.4254], ["Ga", 0.0, 0.8333, 0.4254], ["Ga", 1.0, 0.3333, 0.4254], ["N", 0.0, 0.5, 0.412], ["N", 0.1667, 0.8333, 0.412], ["N", 0.0, 0.0, 0.412], ["N", 0.1667, 0.3333, 0.412], ["N", 0.3333, 0.6667, 0.412], ["N", 0.3333, 0.1667, 0.412], ["N", 0.5, 0.5, 0.412], ["N", 0.6667, 0.8333, 0.412], ["N", 0.5, 0.0, 0.412], ["N", 0.6667, 0.3333, 0.412], ["N", 0.8333, 0.6667, 0.412], ["N", 0.8333, 0.1667, 0.412], ["Ga", 0.0, 0.5, 0.3709], ["Ga", 0.1667, 0.8333, 0.3709], ["Ga", 0.0, 0.0, 0.3709], ["Ga", 0.1667, 0.3333, 0.3709], ["Ga", 0.3333, 0.6667, 0.3709], ["Ga", 0.3333, 0.1667, 0.3709], ["Ga", 0.5, 0.5, 0.3709], ["Ga", 0.6667, 0.8333, 0.3709], ["Ga", 0.5, 0.0, 0.3709], ["Ga", 0.6667, 0.3333, 0.3709], ["Ga", 0.8333, 0.6667, 0.3709], ["Ga", 0.8333, 0.1667, 0.3709], ["N", 0.1667, 0.6667, 0.3575], ["N", 0.3333, 1.0, 0.3575], ["N", 0.1667, 0.1667, 0.3575], ["N", 0.3333, 0.5, 0.3575], ["N", 0.5, 0.8333, 0.3575], ["N", 0.5, 0.3333, 0.3575], ["N", 0.6667, 0.6667, 0.3575], ["N", 0.8333, 1.0, 0.3575], ["N", 0.6667, 0.1667, 0.3575], ["N", 0.8333, 0.5, 0.3575], ["N", 0.0, 0.8333, 0.3575], ["N", 1.0, 0.3333, 0.3575], ["H", 0.3333, 1.0, 0.336], ["H", 0.1667, 0.1667, 0.336], ["H", 0.3333, 0.5, 0.336], ["H", 0.5, 0.8333, 0.336], ["H", 0.6667, 0.6667, 0.336], ["H", 0.6667, 0.1667, 0.336], ["H", 0.8333, 0.5, 0.336], ["H", 0.0, 0.8333, 0.336], ["H", 1.0, 0.3333, 0.336], ["Ga", 0.0048, 0.503, 0.0], ["Ga", 0.1677, 0.8327, 0.9993], ["Ga", 0.9995, 0.0, 0.9992], ["Ga", 0.1703, 0.3339, 0.0065], ["Ga", 0.3398, 0.6736, 0.9995], ["Ga", 0.3335, 0.1639, 0.003], ["Ga", 0.5079, 0.4967, 0.9954], ["Ga", 0.6715, 0.8276, 0.9976], ["Ga", 0.5046, 0.0004, 0.0072], ["Ga", 0.6543, 0.3225, 0.9971], ["Ga", 0.8322, 0.6644, 0.0061], ["Ga", 0.8371, 0.1659, 0.996], ["N", 0.171, 0.6694, 0.0135], ["N", 0.3336, 0.9942, 0.0146], ["N", 0.1666, 0.166, 0.015], ["N", 0.3397, 0.5039, 0.0111], ["N", 0.5065, 0.8334, 0.0139], ["N", 0.499, 0.3303, 0.0144], ["N", 0.6653, 0.6615, 0.0144], ["N", 0.8326, 0.0003, 0.0125], ["N", 0.6736, 0.1677, 0.0131], ["N", 0.8294, 0.4923, 0.011], ["N", 0.002, 0.8307, 0.0138], ["N", 0.0006, 0.333, 0.0126], ["Ga", 0.1677, 0.6678, 0.0544], ["Ga", 0.3322, 0.9989, 0.0558], ["Ga", 0.1662, 0.1653, 0.0558], ["Ga", 0.3368, 0.5023, 0.0542], ["Ga", 0.5014, 0.832, 0.0552], ["Ga", 0.5009, 0.3342, 0.0545], ["Ga", 0.665, 0.6661, 0.055], ["Ga", 0.8327, 0.0001, 0.0535], ["Ga", 0.6699, 0.1689, 0.0547], ["Ga", 0.8321, 0.4975, 0.0544], ["Ga", 0.0014, 0.8344, 0.0552], ["Ga", 0.9982, 0.3324, 0.0547], ["N", 0.0, 0.5, 0.068], ["N", 0.1667, 0.8333, 0.068], ["N", 0.0, 0.0, 0.068], ["N", 0.1667, 0.3333, 0.068], ["N", 0.3333, 0.6667, 0.068], ["N", 0.3333, 0.1667, 0.068], ["N", 0.5, 0.5, 0.068], ["N", 0.6667, 0.8333, 0.068], ["N", 0.5, 0.0, 0.068], ["N", 0.6667, 0.3333, 0.068], ["N", 0.8333, 0.6667, 0.068], ["N", 0.8333, 0.1667, 0.068], ["Ga", 0.0, 0.5, 0.109], ["Ga", 0.1667, 0.8333, 0.109], ["Ga", 0.0, 0.0, 0.109], ["Ga", 0.1667, 0.3333, 0.109], ["Ga", 0.3333, 0.6667, 0.109], ["Ga", 0.3333, 0.1667, 0.109], ["Ga", 0.5, 0.5, 0.109], ["Ga", 0.6667, 0.8333, 0.109], ["Ga", 0.5, 0.0, 0.109], ["Ga", 0.6667, 0.3333, 0.109], ["Ga", 0.8333, 0.6667, 0.109], ["Ga", 0.8333, 0.1667, 0.109], ["N", 0.1667, 0.6667, 0.1225], ["N", 0.3333, 1.0, 0.1225], ["N", 0.1667, 0.1667, 0.1225], ["N", 0.3333, 0.5, 0.1225], ["N", 0.5, 0.8333, 0.1225], ["N", 0.5, 0.3333, 0.1225], ["N", 0.6667, 0.6667, 0.1225], ["N", 0.8333, 1.0, 0.1225], ["N", 0.6667, 0.1667, 0.1225], ["N", 0.8333, 0.5, 0.1225], ["N", 0.0, 0.8333, 0.1225], ["N", 1.0, 0.3333, 0.1225], ["Ga", 0.1667, 0.6667, 0.1636], ["Ga", 0.3333, 1.0, 0.1636], ["Ga", 0.1667, 0.1667, 0.1636], ["Ga", 0.3333, 0.5, 0.1636], ["Ga", 0.5, 0.8333, 0.1636], ["Ga", 0.5, 0.3333, 0.1636], ["Ga", 0.6667, 0.6667, 0.1636], ["Ga", 0.8333, 1.0, 0.1636], ["Ga", 0.6667, 0.1667, 0.1636], ["Ga", 0.8333, 0.5, 0.1636], ["Ga", 0.0, 0.8333, 0.1636], ["Ga", 1.0, 0.3333, 0.1636], ["N", 0.0, 0.5, 0.177], ["N", 0.1667, 0.8333, 0.177], ["N", 0.0, 0.0, 0.177], ["N", 0.1667, 0.3333, 0.177], ["N", 0.3333, 0.6667, 0.177], ["N", 0.3333, 0.1667, 0.177], ["N", 0.5, 0.5, 0.177], ["N", 0.6667, 0.8333, 0.177], ["N", 0.5, 0.0, 0.177], ["N", 0.6667, 0.3333, 0.177], ["N", 0.8333, 0.6667, 0.177], ["N", 0.8333, 0.1667, 0.177], ["Ga", 0.0, 0.5, 0.2181], ["Ga", 0.1667, 0.8333, 0.2181], ["Ga", 0.0, 0.0, 0.2181], ["Ga", 0.1667, 0.3333, 0.2181], ["Ga", 0.3333, 0.6667, 0.2181], ["Ga", 0.3333, 0.1667, 0.2181], ["Ga", 0.5, 0.5, 0.2181], ["Ga", 0.6667, 0.8333, 0.2181], ["Ga", 0.5, 0.0, 0.2181], ["Ga", 0.6667, 0.3333, 0.2181], ["Ga", 0.8333, 0.6667, 0.2181], ["Ga", 0.8333, 0.1667, 0.2181], ["N", 0.1667, 0.6667, 0.2315], ["N", 0.3333, 1.0, 0.2315], ["N", 0.1667, 0.1667, 0.2315], ["N", 0.3333, 0.5, 0.2315], ["N", 0.5, 0.8333, 0.2315], ["N", 0.5, 0.3333, 0.2315], ["N", 0.6667, 0.6667, 0.2315], ["N", 0.8333, 1.0, 0.2315], ["N", 0.6667, 0.1667, 0.2315], ["N", 0.8333, 0.5, 0.2315], ["N", 0.0, 0.8333, 0.2315], ["N", 1.0, 0.3333, 0.2315], ["H", 0.3333, 1.0, 0.2529], ["H", 0.1667, 0.1667, 0.2529], ["H", 0.3333, 0.5, 0.2529], ["H", 0.5, 0.8333, 0.2529], ["H", 0.6667, 0.6667, 0.2529], ["H", 0.6667, 0.1667, 0.2529], ["H", 0.8333, 0.5, 0.2529], ["H", 0.0, 0.8333, 0.2529], ["H", 1.0, 0.3333, 0.2529], ["O", 0.9105, 0.6075, 0.8701], ["Er", 0.6346, 0.8178, 0.7114], ["O", 0.9597, 0.0783, 0.8935], ["O", 0.1945, 0.7419, 0.8414], ["Er", 0.0022, 0.8412, 0.6517], ["Al", 0.1953, 0.069, 0.7574], ["Er", 0.8319, 0.4053, 0.7258], ["O", 0.0117, 0.1097, 0.8344], ["Er", 0.3034, 0.4591, 0.7782], ["O", 0.1387, 0.8811, 0.7615], ["N", 0.1786, 0.3493, 0.6284], ["Er", 0.0579, 0.2332, 0.7092], ["O", 0.059, 0.9208, 0.8669], ["Er", 0.5699, 0.5862, 0.84], ["O", 0.8387, 0.6687, 0.6274], ["O", 0.7602, 0.3169, 0.8327], ["Er", 0.3457, 0.8555, 0.6576], ["Al", 0.7153, 0.5633, 0.6993], ["Al", 0.8126, 0.454, 0.8061], ["Er", 0.3264, 0.0322, 0.8762], ["O", 0.1539, 0.4747, 0.677], ["N", 0.0102, 0.9944, 0.9615], ["O", 0.5993, 0.2475, 0.9619], ["N", 0.6206, 0.9489, 0.921], ["N", 0.208, 0.2114, 0.6773], ["O", 0.0643, 0.4492, 0.8614], ["O", 0.8214, 0.0506, 0.7184], ["O", 0.3526, 0.7306, 0.9613], ["Er", 0.3512, 0.453, 0.6723], ["Al", 0.4117, 0.3389, 0.7252], ["O", 0.4169, 0.8555, 0.8074], ["O", 0.3769, 0.0624, 0.6781], ["O", 0.1732, 0.8386, 0.6302], ["O", 0.6579, 0.1804, 0.7308], ["N", 0.5301, 0.4197, 0.6932], ["N", 0.6565, 0.789, 0.9598], ["O", 0.0183, 0.3855, 0.7359], ["Al", 0.1402, 0.1886, 0.9018], ["N", 0.5285, 0.468, 0.9584], ["O", 0.2176, 0.0862, 0.9153], ["N", 0.6812, 0.5064, 0.8075], ["O", 0.4403, 0.6465, 0.6973], ["Er", 0.7054, 0.387, 0.8742], ["O", 0.3883, 0.4126, 0.817], ["Al", 0.162, 0.1852, 0.6396], ["O", 0.255, 0.2911, 0.8749], ["Er", 0.4897, 0.2906, 0.7939], ["Al", 0.9049, 0.761, 0.8791], ["Al", 0.6592, 0.1003, 0.7642], ["N", 0.4528, 0.9411, 0.8646], ["Er", 0.8424, 0.9666, 0.9345], ["N", 0.0438, 0.0655, 0.7412], ["O", 0.6702, 0.8386, 0.6258], ["O", 0.0957, 0.9142, 0.6921], ["Er", 0.1726, 0.7442, 0.7921], ["O", 0.8511, 0.1887, 0.957], ["O", 0.471, 0.6595, 0.9133], ["O", 0.5056, 0.0021, 0.6271], ["Er", 0.6397, 0.6204, 0.9253], ["Er", 0.9361, 0.2559, 0.8348], ["O", 0.855, 0.7782, 0.9135], ["O", 0.7456, 0.0596, 0.8496], ["O", 0.0875, 0.3605, 0.7964], ["O", 0.6085, 0.5115, 0.8821], ["Al", 0.1646, 0.4978, 0.6397], ["O", 0.9849, 0.577, 0.8144], ["Er", 0.416, 0.9864, 0.7211], ["Al", 0.4533, 0.7793, 0.7777], ["Er", 0.2391, 0.5946, 0.7183], ["Al", 0.8715, 0.0228, 0.7538], ["Er", 0.9595, 0.8317, 0.7276], ["O", 0.321, 0.6598, 0.631], ["N", 0.334, 0.1432, 0.7296], ["O", 0.0463, 0.5355, 0.9627], ["O", 0.0308, 0.5199, 0.6257], ["O", 0.5177, 0.2035, 0.9007], ["N", 0.2758, 0.6521, 0.7653], ["Er", 0.6727, 0.6186, 0.7702], ["Er", 0.6594, 0.1573, 0.9284], ["O", 0.4144, 0.1621, 0.8383], ["O", 0.7863, 0.8116, 0.8601], ["O", 0.1664, 0.8327, 0.9578], ["O", 0.7772, 0.835, 0.751], ["O", 0.3071, 0.1185, 0.9662], ["Er", 0.0019, 0.3882, 0.9275], ["Al", 0.9366, 0.9864, 0.8605], ["O", 0.0125, 0.0209, 0.629], ["O", 0.4867, 0.4718, 0.6318], ["O", 0.8426, 0.261, 0.6863], ["O", 0.2598, 0.1707, 0.7875], ["Al", 0.368, 0.7825, 0.8429], ["N", 0.4339, 0.6702, 0.8546], ["Er", 0.8528, 0.3933, 0.6508], ["O", 0.7931, 0.5893, 0.7347], ["Al", 0.7197, 0.1141, 0.7039], ["O", 0.841, 0.2112, 0.6257], ["O", 0.5571, 0.1398, 0.7856], ["O", 0.2756, 0.3918, 0.7266], ["Al", 0.1858, 0.6867, 0.9459], ["O", 0.6622, 0.3337, 0.6281], ["O", 0.521, 0.6706, 0.787], ["Al", 0.5119, 0.7868, 0.9402], ["Er", 0.4793, 0.259, 0.6536], ["Er", 0.6932, 0.0229, 0.6449], ["O", 0.171, 0.6081, 0.9136], ["Er", 0.4355, 0.2714, 0.9362], ["Al", 0.0393, 0.5898, 0.8505], ["O", 0.8329, 0.51, 0.686], ["N", 0.8283, 0.1317, 0.7761], ["O", 0.814, 0.3324, 0.9048], ["O", 0.8455, 0.3957, 0.7734], ["Al", 0.9576, 0.3196, 0.7712], ["Er", 0.609, 0.8756, 0.8771], ["Al", 0.2416, 0.0845, 0.695], ["Er", 0.6625, 0.6655, 0.6458], ["Al", 0.1577, 0.9914, 0.948], ["O", 0.4898, 0.4217, 0.7578], ["Er", 0.5767, 0.0803, 0.8295], ["Er", 0.282, 0.5175, 0.8868], ["N", 0.7728, 0.7454, 0.6872], ["Er", 0.2347, 0.2098, 0.8321], ["O", 0.5463, 0.9183, 0.7525], ["O", 0.1582, 0.3299, 0.9219], ["O", 0.3034, 0.1663, 0.6254], ["O", 0.2731, 0.7904, 0.7018], ["N", 0.5799, 0.9664, 0.6864]]}, "structure_after_r2scan": {"lattice_angstrom": [[9.567, 5.524, 0.0], [-9.567, 5.524, 0.0], [0.0, 0.0, 47.639]], "sites_fractional": [["Ga", 0.0027, 0.5022, 0.5877], ["Ga", 0.1691, 0.8338, 0.5908], ["Ga", 0.999, 0.0023, 0.5886], ["Ga", 0.1672, 0.336, 0.5897], ["Ga", 0.3337, 0.6674, 0.591], ["Ga", 0.328, 0.1646, 0.5883], ["Ga", 0.4899, 0.49, 0.5924], ["Ga", 0.6662, 0.834, 0.5878], ["Ga", 0.4998, 0.0012, 0.5892], ["Ga", 0.6631, 0.3295, 0.59], ["Ga", 0.8337, 0.6647, 0.5887], ["Ga", 0.8362, 0.1749, 0.5874], ["N", 0.1696, 0.6701, 0.5758], ["N", 0.3324, 0.9996, 0.576], ["N", 0.1638, 0.1674, 0.5748], ["N", 0.3359, 0.5035, 0.5762], ["N", 0.4981, 0.8325, 0.576], ["N", 0.498, 0.3322, 0.5764], ["N", 0.6619, 0.6611, 0.5773], ["N", 0.8331, 0.0025, 0.5755], ["N", 0.6639, 0.1666, 0.5749], ["N", 0.8317, 0.4973, 0.5762], ["N", 0.001, 0.8342, 0.5765], ["N", 0.0032, 0.3374, 0.5742], ["Ga", 0.1679, 0.6677, 0.5348], ["Ga", 0.3332, 0.9998, 0.5349], ["Ga", 0.1662, 0.1673, 0.5343], ["Ga", 0.3342, 0.5009, 0.5352], ["Ga", 0.4988, 0.8328, 0.5349], ["Ga", 0.5, 0.3339, 0.5351], ["Ga", 0.665, 0.6647, 0.5353], ["Ga", 0.8338, 0.0007, 0.5344], ["Ga", 0.6659, 0.1667, 0.5344], ["Ga", 0.8329, 0.499, 0.5348], ["Ga", 0.0009, 0.8338, 0.535], ["Ga", 0.0011, 0.334, 0.534], ["N", 0.0, 0.5, 0.521], ["N", 0.1667, 0.8333, 0.521], ["N", 0.0, 0.0, 0.521], ["N", 0.1667, 0.3333, 0.521], ["N", 0.3333, 0.6667, 0.521], ["N", 0.3333, 0.1667, 0.521], ["N", 0.5, 0.5, 0.521], ["N", 0.6667, 0.8333, 0.521], ["N", 0.5, 0.0, 0.521], ["N", 0.6667, 0.3333, 0.521], ["N", 0.8333, 0.6667, 0.521], ["N", 0.8333, 0.1667, 0.521], ["Ga", 0.0, 0.5, 0.4799], ["Ga", 0.1667, 0.8333, 0.4799], ["Ga", 0.0, 0.0, 0.4799], ["Ga", 0.1667, 0.3333, 0.4799], ["Ga", 0.3333, 0.6667, 0.4799], ["Ga", 0.3333, 0.1667, 0.4799], ["Ga", 0.5, 0.5, 0.4799], ["Ga", 0.6667, 0.8333, 0.4799], ["Ga", 0.5, 0.0, 0.4799], ["Ga", 0.6667, 0.3333, 0.4799], ["Ga", 0.8333, 0.6667, 0.4799], ["Ga", 0.8333, 0.1667, 0.4799], ["N", 0.1667, 0.6667, 0.4665], ["N", 0.3333, 1.0, 0.4665], ["N", 0.1667, 0.1667, 0.4665], ["N", 0.3333, 0.5, 0.4665], ["N", 0.5, 0.8333, 0.4665], ["N", 0.5, 0.3333, 0.4665], ["N", 0.6667, 0.6667, 0.4665], ["N", 0.8333, 1.0, 0.4665], ["N", 0.6667, 0.1667, 0.4665], ["N", 0.8333, 0.5, 0.4665], ["N", 0.0, 0.8333, 0.4665], ["N", 1.0, 0.3333, 0.4665], ["Ga", 0.1667, 0.6667, 0.4254], ["Ga", 0.3333, 1.0, 0.4254], ["Ga", 0.1667, 0.1667, 0.4254], ["Ga", 0.3333, 0.5, 0.4254], ["Ga", 0.5, 0.8333, 0.4254], ["Ga", 0.5, 0.3333, 0.4254], ["Ga", 0.6667, 0.6667, 0.4254], ["Ga", 0.8333, 1.0, 0.4254], ["Ga", 0.6667, 0.1667, 0.4254], ["Ga", 0.8333, 0.5, 0.4254], ["Ga", 0.0, 0.8333, 0.4254], ["Ga", 1.0, 0.3333, 0.4254], ["N", 0.0, 0.5, 0.412], ["N", 0.1667, 0.8333, 0.412], ["N", 0.0, 0.0, 0.412], ["N", 0.1667, 0.3333, 0.412], ["N", 0.3333, 0.6667, 0.412], ["N", 0.3333, 0.1667, 0.412], ["N", 0.5, 0.5, 0.412], ["N", 0.6667, 0.8333, 0.412], ["N", 0.5, 0.0, 0.412], ["N", 0.6667, 0.3333, 0.412], ["N", 0.8333, 0.6667, 0.412], ["N", 0.8333, 0.1667, 0.412], ["Ga", 0.0, 0.5, 0.3709], ["Ga", 0.1667, 0.8333, 0.3709], ["Ga", 0.0, 0.0, 0.3709], ["Ga", 0.1667, 0.3333, 0.3709], ["Ga", 0.3333, 0.6667, 0.3709], ["Ga", 0.3333, 0.1667, 0.3709], ["Ga", 0.5, 0.5, 0.3709], ["Ga", 0.6667, 0.8333, 0.3709], ["Ga", 0.5, 0.0, 0.3709], ["Ga", 0.6667, 0.3333, 0.3709], ["Ga", 0.8333, 0.6667, 0.3709], ["Ga", 0.8333, 0.1667, 0.3709], ["N", 0.1667, 0.6667, 0.3575], ["N", 0.3333, 1.0, 0.3575], ["N", 0.1667, 0.1667, 0.3575], ["N", 0.3333, 0.5, 0.3575], ["N", 0.5, 0.8333, 0.3575], ["N", 0.5, 0.3333, 0.3575], ["N", 0.6667, 0.6667, 0.3575], ["N", 0.8333, 1.0, 0.3575], ["N", 0.6667, 0.1667, 0.3575], ["N", 0.8333, 0.5, 0.3575], ["N", 0.0, 0.8333, 0.3575], ["N", 1.0, 0.3333, 0.3575], ["H", 0.3333, 1.0, 0.336], ["H", 0.1667, 0.1667, 0.336], ["H", 0.3333, 0.5, 0.336], ["H", 0.5, 0.8333, 0.336], ["H", 0.6667, 0.6667, 0.336], ["H", 0.6667, 0.1667, 0.336], ["H", 0.8333, 0.5, 0.336], ["H", 0.0, 0.8333, 0.336], ["H", 1.0, 0.3333, 0.336], ["Ga", 0.0032, 0.5042, 0.0003], ["Ga", 0.1695, 0.8341, 0.9995], ["Ga", 0.9948, 0.0006, 0.9983], ["Ga", 0.1713, 0.3374, 0.0059], ["Ga", 0.3426, 0.6786, 0.9987], ["Ga", 0.3249, 0.1624, 0.0045], ["Ga", 0.5194, 0.4988, 0.9949], ["Ga", 0.6656, 0.8239, 0.9965], ["Ga", 0.507, 0.0221, 0.9987], ["Ga", 0.6457, 0.3328, 0.9938], ["Ga", 0.8354, 0.669, 0.0052], ["Ga", 0.8325, 0.17, 0.9969], ["N", 0.172, 0.67, 0.0134], ["N", 0.3327, 0.9968, 0.0142], ["N", 0.1588, 0.1665, 0.0152], ["N", 0.3446, 0.5067, 0.0095], ["N", 0.5071, 0.8461, 0.0114], ["N", 0.4913, 0.3281, 0.015], ["N", 0.6676, 0.6632, 0.0147], ["N", 0.8278, 0.9998, 0.0118], ["N", 0.6749, 0.182, 0.0127], ["N", 0.8307, 0.4971, 0.0113], ["N", 0.0045, 0.8346, 0.0137], ["N", 0.0021, 0.3359, 0.0128], ["Ga", 0.168, 0.6679, 0.0543], ["Ga", 0.3341, 0.9986, 0.0549], ["Ga", 0.1651, 0.1652, 0.0557], ["Ga", 0.3379, 0.503, 0.0537], ["Ga", 0.5026, 0.8371, 0.053], ["Ga", 0.5008, 0.3337, 0.0546], ["Ga", 0.6655, 0.6663, 0.0549], ["Ga", 0.8316, 0.9998, 0.0529], ["Ga", 0.6681, 0.1693, 0.0533], ["Ga", 0.8312, 0.4971, 0.0537], ["Ga", 0.0016, 0.8345, 0.0548], ["Ga", 0.9979, 0.3324, 0.0545], ["N", 0.0, 0.5, 0.068], ["N", 0.1667, 0.8333, 0.068], ["N", 0.0, 0.0, 0.068], ["N", 0.1667, 0.3333, 0.068], ["N", 0.3333, 0.6667, 0.068], ["N", 0.3333, 0.1667, 0.068], ["N", 0.5, 0.5, 0.068], ["N", 0.6667, 0.8333, 0.068], ["N", 0.5, 0.0, 0.068], ["N", 0.6667, 0.3333, 0.068], ["N", 0.8333, 0.6667, 0.068], ["N", 0.8333, 0.1667, 0.068], ["Ga", 0.0, 0.5, 0.109], ["Ga", 0.1667, 0.8333, 0.109], ["Ga", 0.0, 0.0, 0.109], ["Ga", 0.1667, 0.3333, 0.109], ["Ga", 0.3333, 0.6667, 0.109], ["Ga", 0.3333, 0.1667, 0.109], ["Ga", 0.5, 0.5, 0.109], ["Ga", 0.6667, 0.8333, 0.109], ["Ga", 0.5, 0.0, 0.109], ["Ga", 0.6667, 0.3333, 0.109], ["Ga", 0.8333, 0.6667, 0.109], ["Ga", 0.8333, 0.1667, 0.109], ["N", 0.1667, 0.6667, 0.1225], ["N", 0.3333, 1.0, 0.1225], ["N", 0.1667, 0.1667, 0.1225], ["N", 0.3333, 0.5, 0.1225], ["N", 0.5, 0.8333, 0.1225], ["N", 0.5, 0.3333, 0.1225], ["N", 0.6667, 0.6667, 0.1225], ["N", 0.8333, 1.0, 0.1225], ["N", 0.6667, 0.1667, 0.1225], ["N", 0.8333, 0.5, 0.1225], ["N", 0.0, 0.8333, 0.1225], ["N", 1.0, 0.3333, 0.1225], ["Ga", 0.1667, 0.6667, 0.1636], ["Ga", 0.3333, 1.0, 0.1636], ["Ga", 0.1667, 0.1667, 0.1636], ["Ga", 0.3333, 0.5, 0.1636], ["Ga", 0.5, 0.8333, 0.1636], ["Ga", 0.5, 0.3333, 0.1636], ["Ga", 0.6667, 0.6667, 0.1636], ["Ga", 0.8333, 1.0, 0.1636], ["Ga", 0.6667, 0.1667, 0.1636], ["Ga", 0.8333, 0.5, 0.1636], ["Ga", 0.0, 0.8333, 0.1636], ["Ga", 1.0, 0.3333, 0.1636], ["N", 0.0, 0.5, 0.177], ["N", 0.1667, 0.8333, 0.177], ["N", 0.0, 0.0, 0.177], ["N", 0.1667, 0.3333, 0.177], ["N", 0.3333, 0.6667, 0.177], ["N", 0.3333, 0.1667, 0.177], ["N", 0.5, 0.5, 0.177], ["N", 0.6667, 0.8333, 0.177], ["N", 0.5, 0.0, 0.177], ["N", 0.6667, 0.3333, 0.177], ["N", 0.8333, 0.6667, 0.177], ["N", 0.8333, 0.1667, 0.177], ["Ga", 0.0, 0.5, 0.2181], ["Ga", 0.1667, 0.8333, 0.2181], ["Ga", 0.0, 0.0, 0.2181], ["Ga", 0.1667, 0.3333, 0.2181], ["Ga", 0.3333, 0.6667, 0.2181], ["Ga", 0.3333, 0.1667, 0.2181], ["Ga", 0.5, 0.5, 0.2181], ["Ga", 0.6667, 0.8333, 0.2181], ["Ga", 0.5, 0.0, 0.2181], ["Ga", 0.6667, 0.3333, 0.2181], ["Ga", 0.8333, 0.6667, 0.2181], ["Ga", 0.8333, 0.1667, 0.2181], ["N", 0.1667, 0.6667, 0.2315], ["N", 0.3333, 1.0, 0.2315], ["N", 0.1667, 0.1667, 0.2315], ["N", 0.3333, 0.5, 0.2315], ["N", 0.5, 0.8333, 0.2315], ["N", 0.5, 0.3333, 0.2315], ["N", 0.6667, 0.6667, 0.2315], ["N", 0.8333, 1.0, 0.2315], ["N", 0.6667, 0.1667, 0.2315], ["N", 0.8333, 0.5, 0.2315], ["N", 0.0, 0.8333, 0.2315], ["N", 1.0, 0.3333, 0.2315], ["H", 0.3333, 1.0, 0.2529], ["H", 0.1667, 0.1667, 0.2529], ["H", 0.3333, 0.5, 0.2529], ["H", 0.5, 0.8333, 0.2529], ["H", 0.6667, 0.6667, 0.2529], ["H", 0.6667, 0.1667, 0.2529], ["H", 0.8333, 0.5, 0.2529], ["H", 0.0, 0.8333, 0.2529], ["H", 1.0, 0.3333, 0.2529], ["O", 0.8924, 0.5738, 0.87], ["Er", 0.6146, 0.7952, 0.7133], ["O", 0.9559, 0.0501, 0.8953], ["O", 0.1789, 0.7091, 0.8408], ["Er", 0.0066, 0.8389, 0.6505], ["Al", 0.1742, 0.0392, 0.7589], ["Er", 0.8066, 0.3834, 0.7283], ["O", 0.0012, 0.088, 0.8368], ["Er", 0.284, 0.4397, 0.7783], ["O", 0.1086, 0.8486, 0.7619], ["N", 0.1736, 0.3435, 0.6289], ["Er", 0.0427, 0.2079, 0.7119], ["O", 0.0494, 0.8878, 0.8687], ["Er", 0.5431, 0.5446, 0.843], ["O", 0.8377, 0.6721, 0.6277], ["O", 0.7432, 0.2936, 0.8334], ["Er", 0.3435, 0.8466, 0.6582], ["Al", 0.6891, 0.5363, 0.7004], ["Al", 0.7914, 0.4309, 0.807], ["Er", 0.3227, 0.0153, 0.8771], ["O", 0.1454, 0.4666, 0.6774], ["N", 0.9916, 0.9742, 0.9607], ["O", 0.5359, 0.1309, 0.9647], ["N", 0.6183, 0.9129, 0.9195], ["N", 0.192, 0.1955, 0.6785], ["O", 0.0448, 0.4178, 0.8602], ["O", 0.8027, 0.0255, 0.7197], ["O", 0.3471, 0.7187, 0.9597], ["Er", 0.3399, 0.4393, 0.6744], ["Al", 0.3876, 0.312, 0.727], ["O", 0.4014, 0.8336, 0.8075], ["O", 0.3632, 0.048, 0.6781], ["O", 0.1736, 0.8354, 0.6301], ["O", 0.6422, 0.1597, 0.7305], ["N", 0.503, 0.3936, 0.695], ["N", 0.6368, 0.7422, 0.9607], ["O", 0.9887, 0.3564, 0.7352], ["Al", 0.1335, 0.1773, 0.9034], ["N", 0.5869, 0.4266, 0.9634], ["O", 0.2191, 0.0794, 0.9161], ["N", 0.6589, 0.4827, 0.8085], ["O", 0.4193, 0.6234, 0.7012], ["Er", 0.6963, 0.3567, 0.8755], ["O", 0.3676, 0.3881, 0.8171], ["Al", 0.1584, 0.1801, 0.6405], ["O", 0.2428, 0.2788, 0.8755], ["Er", 0.4682, 0.2667, 0.7947], ["Al", 0.8898, 0.7277, 0.8791], ["Al", 0.6378, 0.0774, 0.7645], ["N", 0.4394, 0.9197, 0.8642], ["Er", 0.8268, 0.9143, 0.9317], ["N", 0.0244, 0.0417, 0.7427], ["O", 0.6749, 0.8407, 0.6269], ["O", 0.074, 0.896, 0.6925], ["Er", 0.1513, 0.7197, 0.7929], ["O", 0.8403, 0.1944, 0.9582], ["O", 0.4473, 0.6017, 0.9173], ["O", 0.504, 0.9932, 0.628], ["Er", 0.6264, 0.5785, 0.927], ["Er", 0.9182, 0.2269, 0.8337], ["O", 0.8337, 0.7336, 0.9139], ["O", 0.7268, 0.0404, 0.848], ["O", 0.0679, 0.334, 0.7958], ["O", 0.5966, 0.4774, 0.8839], ["Al", 0.1591, 0.4921, 0.6406], ["O", 0.9649, 0.5541, 0.8142], ["Er", 0.4016, 0.9677, 0.7206], ["Al", 0.4278, 0.7555, 0.777], ["Er", 0.2206, 0.5784, 0.7187], ["Al", 0.8507, 0.9975, 0.7552], ["Er", 0.937, 0.81, 0.7283], ["O", 0.3127, 0.6556, 0.6309], ["N", 0.3124, 0.1161, 0.7305], ["O", 0.0404, 0.5323, 0.9627], ["O", 0.02, 0.5078, 0.6267], ["O", 0.5113, 0.1689, 0.9024], ["N", 0.2484, 0.6275, 0.7657], ["Er", 0.6495, 0.5929, 0.7711], ["Er", 0.6552, 0.1188, 0.929], ["O", 0.4027, 0.1462, 0.8403], ["O", 0.7794, 0.7917, 0.8618], ["O", 0.1697, 0.8328, 0.9576], ["O", 0.7566, 0.8093, 0.7518], ["O", 0.2833, 0.1251, 0.9676], ["Er", 0.988, 0.3772, 0.9293], ["Al", 0.9368, 0.9611, 0.8625], ["O", 0.0157, 0.0147, 0.6284], ["O", 0.4861, 0.4744, 0.6331], ["O", 0.8191, 0.2146, 0.6818], ["O", 0.2415, 0.1336, 0.79], ["Al", 0.3541, 0.7591, 0.8431], ["N", 0.4241, 0.6491, 0.8558], ["Er", 0.8439, 0.3716, 0.6518], ["O", 0.7712, 0.5648, 0.7354], ["Al", 0.7037, 0.0889, 0.7044], ["O", 0.8306, 0.1997, 0.6249], ["O", 0.5384, 0.1209, 0.7858], ["O", 0.2519, 0.366, 0.7292], ["Al", 0.1806, 0.6796, 0.9454], ["O", 0.6554, 0.3233, 0.6293], ["O", 0.4944, 0.6437, 0.7837], ["Al", 0.5019, 0.7514, 0.9391], ["Er", 0.4753, 0.2515, 0.6559], ["Er", 0.6893, 0.019, 0.6469], ["O", 0.1599, 0.5941, 0.9134], ["Er", 0.4401, 0.2312, 0.9385], ["Al", 0.0225, 0.5599, 0.8498], ["O", 0.7909, 0.4635, 0.6867], ["N", 0.8062, 0.1074, 0.7769], ["O", 0.7991, 0.3068, 0.9069], ["O", 0.8238, 0.3722, 0.7741], ["Al", 0.9354, 0.2952, 0.7713], ["Er", 0.6027, 0.8604, 0.8745], ["Al", 0.2243, 0.0643, 0.6956], ["Er", 0.6625, 0.665, 0.6465], ["Al", 0.1485, 0.9849, 0.9487], ["O", 0.4693, 0.3949, 0.7592], ["Er", 0.5583, 0.059, 0.8291], ["Er", 0.2641, 0.4961, 0.888], ["N", 0.7459, 0.7194, 0.6892], ["Er", 0.2228, 0.1902, 0.8335], ["O", 0.5221, 0.8968, 0.7521], ["O", 0.1387, 0.3162, 0.9221], ["O", 0.3068, 0.1703, 0.6265], ["O", 0.2604, 0.7739, 0.7013], ["N", 0.5606, 0.9413, 0.6869]]}, "definitions": "The barrier for holes is the channel's valence edge less the insulator's, and that for electrons is the insulator's conduction edge less the channel's. By our own rule, the glass's valence edge passes over one filled level for every 20 anions, which in oxides usually puts it 0.2 to 0.7 eV under the highest, and with nitrogen can put it further. Its conduction edge passes over up to as many empty levels that are spread over fewer than ten atoms.", "run_times": ["r²SCAN and HSE06 on the channel's crystal in our DFT code (4 atoms): 11 s on 16 vCPUs (Intel Xeon).", "melt, quench and vibrations of the glass with PET-MAD, 6 runs (111 atoms): 1,157 to 2,436 s each on 4 vCPUs (AMD EPYC, Intel Xeon).", "r²SCAN relaxation of the glass in our DFT code, 6 runs (111 atoms): 177 to 427 s each on 16 vCPUs (AMD EPYC, Intel Xeon).", "levels of the glass in our DFT code, once with HSE06 and twice with dielectric-dependent PBE0, 6 runs (111 atoms): 336 to 546 s each on 16 vCPUs (Intel Xeon).", "melt and quench of the insulator on the channel with PET-MAD, 10 runs (294 atoms): 498 to 1,694 s each on 16 vCPUs (AMD EPYC, Intel Xeon).", "r²SCAN relaxation of the stack in our DFT code, 10 runs (384 atoms): 398 to 1,455 s each on 16 vCPUs (Intel Xeon)."]}